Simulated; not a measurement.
{"material": "amorphous Ge₄₇Te₁₉S₁₈Se₁₆", "family": "selector and phase-change alloys", "design": {"base": "Ge", "second": "Te", "second_percent": 19, "third": "Se", "third_percent": 16, "fourth": "S", "fourth_percent": 18}, "nominal_atomic_percent": {"Ge": 47.0, "S": 18.0, "Se": 16.0, "Te": 19.0}, "method": "One cell of this glass, which learned potentials quenched from the melt and DFT then relaxed. One cell's values scatter about the glass's. The melts were cooled under a load, which was chosen to bring six trial glasses near their measured densities. So fast a quench leaves more disorder than a real glass has, and the composition may really crystallise or unmix. VASP then calculated the cells in r²SCAN+rVV10 at one k-point, without spin. A cell counts as relaxed if no force is over 0.15 eV/Å. A learned potential proposes how the ions follow a strain or a field, and directions in which it slides are pinned. That can leave one cell's modulus a fifth too high. The moduli are Voigt's averages, an upper bound. Neighbours are counted within 0.4 Å of the sum of their covalent radii but not across four-membered rings, and their means are over the atoms. The mean bond length averages each kind of bond's median. The formation energy is from the elements' crystals and molecules, whose runs had their own cutoff and k-meshes, with no correction. The electrons' responses are plain r²SCAN's. The spectrum is of independent electrons on a finer mesh, with the empty bands raised by HSE06's shift. Tauc's line is fitted where α is 100,000 to 400,000 per cm. The index is at 1550 nm, from that spectrum alone. The index leaves out the defects' absorption, below the Tauc gap or under 0.25 eV in r²SCAN. A nearly gapless cell's index can be a fifth from the others'.", "check_against_measurements": {"summary": "Against measurements on chalcogenide films and glasses, this method's mean error, and its root-mean-square error in a change, were: density 3% low and 4% (32 cases, and 1 with no value); Young's modulus 14% low and 20% (32 cases); index 7% high and 11% (18 cases); dielectric constant κ 4% high and 24% (8 cases, and 2 with no value); Tauc gap 22% low and 29% (27 cases). Over amorphous materials of all sorts, they were 1% high and 2% for 50 bond lengths, and 1% high and 13% for 53 coordination numbers. Between like materials the Tauc gap did no better than predicting no change. There were too few cases to judge dielectric constant κ. No formation energy or thermal conductivity was compared.", "properties": {"density": {"bar": "met", "least_change_taken_as_resolved": "10%"}, "Young's modulus": {"bar": "missed, with an error in a change of 20%, against a bar of 13% and 44% for predicting no change", "least_change_taken_as_resolved": "22%"}, "refractive index": {"bar": "missed, with an error in a change of 11%, against a bar of 3.5% and 22% for predicting no change", "least_change_taken_as_resolved": "13%"}, "mean bond length": {"bar": "missed, with an error in a change of 2.7% among films, against a bar of 2% and 22% for predicting no change", "least_change_taken_as_resolved": "4%"}, "mean coordination number": {"bar": "missed, with an error in a change of 13% (15% among films), against a bar of 10% and 69% for predicting no change", "least_change_taken_as_resolved": "17%"}}, "failed": {"Tauc gap, between like materials": "an error in a change of 29%, against a bar of 9% and 24% for predicting no change"}}, "doubts": ["Its gap in r²SCAN is under 0.25 eV on the spectrum's finer mesh, and defect levels often inflate such a cell's ε∞, which here is 11.6."], "atoms_in_the_cell": {"Ge": 47, "S": 18, "Se": 16, "Te": 19}, "density_g_per_cm3": 4.609, "youngs_modulus_gpa": 30.84, "mean_coordination": 2.96, "mean_bond_length_angstrom": 2.497, "formation_energy_ev_per_atom": -0.08, "static_dielectric_constant": 17.886, "refractive_index": 3.841, "tauc_gap_ev": 0.579, "bulk_modulus_gpa": 20.301, "shear_modulus_gpa": 12.367, "electronic_dielectric_constant": 11.588, "hse06_gap_between_levels_at_gamma_ev": 0.733, "failures": [], "structure_from_the_learned_potential": {"cubic_cell_side_angstrom": 14.014, "positions_angstrom": {"Ge": [[8.774, 10.4, 11.95], [0.434, 7.682, 1.696], [7.21, 3.513, 6.562], [7.912, 5.791, 0.729], [1.549, 4.227, 3.859], [1.712, 6.287, 10.351], [3.821, 2.288, 6.318], [3.334, 10.348, 4.801], [2.346, 9.348, 9.07], [6.672, 8.907, 1.884], [6.169, 3.055, 10.154], [4.735, 8.673, 3.514], [12.078, 7.081, 1.723], [6.452, 13.103, 6.749], [10.067, 4.673, 0.059], [9.982, 1.682, 11.489], [2.394, 12.536, 13.947], [9.655, 4.094, 11.716], [0.247, 9.094, 12.017], [2.734, 2.719, 10.248], [0.487, 1.569, 6.031], [0.159, 9.991, 8.228], [12.986, 3.863, 11.033], [11.65, 1.988, 4.755], [8.837, 10.195, 1.751], [5.85, 9.444, 7.703], [13.979, 4.421, 13.445], [1.926, 6.624, 3.314], [7.773, 10.184, 4.952], [5.591, 10.732, 0.181], [8.857, 1.81, 7.263], [11.192, 11.132, 9.335], [4.523, 2.958, 13.54], [3.548, 0.723, 2.938], [6.278, 10.333, 11.684], [10.668, 2.477, 1.12], [13.072, 3.61, 3.495], [7.929, 6.162, 9.308], [12.663, 8.093, 8.394], [13.793, 9.932, 2.531], [13.046, 12.958, 6.948], [6.516, 5.327, 3.87], [1.934, 11.103, 2.835], [10.794, 9.013, 0.757], [13.267, 6.928, 4.979], [4.8, 13.901, 12.079], [7.905, 13.986, 3.417]], "S": [[7.578, 4.891, 11.329], [6.165, 1.608, 12.475], [1.673, 13.305, 2.102], [2.682, 7.224, 8.496], [4.007, 6.769, 2.492], [10.039, 12.033, 11.002], [5.759, 2.371, 5.218], [12.022, 5.798, 13.735], [4.745, 13.008, 0.179], [2.432, 9.724, 11.232], [13.538, 7.378, 10.389], [0.256, 11.186, 6.354], [10.969, 12.571, 7.622], [13.353, 11.213, 9.932], [8.358, 4.755, 5.2], [12.461, 6.342, 7.094], [8.508, 0.017, 5.842], [0.31, 0.382, 8.007]], "Se": [[4.098, 1.543, 8.585], [7.748, 10.951, 7.442], [6.03, 4.882, 8.125], [10.46, 8.978, 8.656], [8.193, 6.968, 2.827], [2.602, 4.307, 6.045], [2.568, 2.895, 2.199], [2.695, 0.407, 5.33], [13.028, 2.288, 1.47], [11.087, 2.611, 6.976], [11.038, 4.973, 10.027], [8.237, 11.671, 13.975], [12.886, 13.878, 4.698], [9.694, 2.011, 3.311], [4.124, 4.389, 11.322], [5.77, 12.414, 10.507]], "Te": [[5.8, 12.023, 4.278], [1.401, 6.86, 13.401], [9.694, 11.925, 3.566], [9.639, 0.528, 13.817], [5.889, 7.684, 5.729], [2.82, 9.934, 0.607], [12.471, 11.021, 0.588], [11.086, 5.385, 3.434], [8.318, 0.788, 9.573], [3.817, 11.054, 7.786], [6.661, 3.632, 1.427], [0.727, 4.035, 9.012], [6.285, 7.556, 13.616], [1.806, 8.075, 5.443], [2.238, 0.627, 11.832], [12.442, 1.29, 10.858], [5.923, 8.166, 10.022], [10.246, 8.303, 12.315], [11.96, 9.163, 4.257]]}}, "structure_relaxed_by_dft": {"cubic_cell_side_angstrom": 14.038, "positions_angstrom": {"Ge": [[8.815, 10.429, 11.343], [0.318, 7.662, 1.731], [7.245, 3.302, 6.507], [7.826, 5.85, 0.471], [1.673, 4.103, 3.684], [1.829, 6.279, 10.358], [3.826, 2.194, 6.366], [3.358, 10.169, 4.939], [2.626, 9.407, 9.09], [6.708, 8.862, 1.922], [6.11, 3.117, 10.391], [4.796, 8.598, 3.566], [12.0, 7.014, 1.568], [6.605, 12.975, 6.714], [10.034, 4.499, 0.129], [9.891, 1.526, 11.429], [1.988, 12.896, 0.195], [9.659, 3.956, 11.74], [0.143, 9.232, 11.958], [2.757, 2.883, 10.146], [0.494, 1.58, 6.053], [0.43, 10.007, 8.116], [13.096, 3.808, 11.096], [11.645, 1.914, 4.722], [8.679, 10.3, 1.316], [6.227, 9.325, 7.673], [0.065, 4.447, 13.471], [1.921, 6.578, 3.265], [7.768, 10.239, 4.613], [5.258, 10.786, 0.209], [8.904, 1.637, 7.238], [11.504, 11.237, 9.459], [4.608, 3.877, 0.315], [3.638, 0.44, 3.04], [5.014, 10.704, 11.669], [10.74, 2.253, 1.014], [13.179, 3.433, 3.435], [8.092, 5.858, 8.925], [12.834, 8.186, 8.34], [13.714, 9.883, 2.655], [13.145, 13.002, 7.006], [6.699, 5.424, 3.878], [1.882, 10.96, 3.026], [10.696, 8.992, 0.592], [13.191, 6.915, 4.98], [4.422, 0.544, 12.573], [7.791, 13.998, 3.411]], "S": [[7.659, 4.929, 11.188], [5.822, 2.197, 13.116], [1.571, 13.222, 2.568], [3.127, 7.291, 8.728], [3.972, 6.812, 2.404], [10.684, 11.963, 11.336], [5.779, 2.075, 5.261], [12.002, 5.644, 13.725], [4.252, 13.488, 0.48], [2.502, 9.913, 11.265], [13.677, 7.447, 10.329], [0.408, 11.312, 6.303], [11.103, 12.606, 7.711], [13.716, 11.276, 9.833], [8.436, 4.62, 5.216], [12.458, 6.38, 7.131], [8.656, 13.917, 5.761], [0.25, 0.483, 8.089]], "Se": [[4.022, 1.464, 8.633], [8.047, 10.89, 7.103], [6.016, 4.551, 8.092], [10.685, 9.119, 8.708], [8.32, 6.98, 2.681], [2.732, 4.254, 5.886], [2.702, 2.634, 2.042], [2.647, 0.331, 5.475], [13.135, 2.116, 1.402], [11.11, 2.529, 6.966], [11.139, 4.846, 10.102], [7.891, 11.515, 13.465], [12.943, 13.868, 4.736], [9.746, 1.877, 3.243], [4.111, 4.602, 11.034], [5.212, 13.077, 10.952]], "Te": [[5.689, 12.082, 4.227], [1.306, 7.0, 13.406], [9.593, 11.92, 3.223], [9.467, 0.344, 13.783], [5.947, 7.523, 5.759], [2.521, 10.214, 0.57], [12.512, 10.935, 0.58], [11.236, 5.304, 3.415], [8.276, 0.506, 9.52], [4.368, 11.097, 8.152], [6.85, 3.57, 1.82], [0.727, 4.066, 8.947], [5.966, 8.047, 13.612], [1.81, 7.887, 5.497], [1.918, 1.226, 11.998], [12.47, 1.24, 11.273], [6.738, 8.002, 9.848], [10.166, 8.24, 12.255], [11.859, 9.179, 4.387]]}}, "run_times": ["melt and quench on a learned NEP in LAMMPS, and an anneal on PET-MAD-S 1.6, 6 runs (100 atoms): 788 to 903 s each on 4 vCPUs (AMD EPYC, Intel Xeon).", "r²SCAN+rVV10 relaxation in VASP, 6 runs (100 atoms): 446 to 1,576 s each on 16 vCPUs (AMD EPYC, Intel Xeon).", "r²SCAN response to a field in VASP, 4 runs (100 atoms): 1,333 to 2,903 s each on 16 vCPUs (AMD EPYC, Intel Xeon).", "r²SCAN+rVV10 force constants in VASP, 4 runs (100 atoms): 465 to 652 s each on 16 vCPUs (AMD EPYC, Intel Xeon).", "r²SCAN+rVV10 elastic constants in VASP, 6 runs (100 atoms): 697 to 1,370 s each on 16 vCPUs (AMD EPYC, Intel Xeon).", "HSE06 levels in VASP, 4 runs (100 atoms): 116 to 204 s each on 16 vCPUs (AMD EPYC, Intel Xeon).", "r²SCAN optical spectrum in VASP, 4 runs (100 atoms): 331 to 640 s each on 16 vCPUs (AMD EPYC, Intel Xeon)."]}